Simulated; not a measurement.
{"material": "amorphous SiO₂/largely crystalline HfO₂ with an oxide layer of 75% Mo and 25% Ti", "family": "dipole layers between amorphous silica and largely crystalline hafnia", "design": {"dopant": "Mo", "codopant": "Ti", "share": 25}, "added_cations_1e14_per_cm2": {"Mo": 5.44, "Ti": 1.81}, "method": "Learned potentials made this structure. NEP89 quenched the two films, and PET-MAD relaxed them, and then, with every mass set to 25 u, melted the middle of the stack at 5000 K, held it at 3200 K for 4.5 ps, cooled it to 1400 K in 9 ps and then to 100 K, and relaxed it. r²SCAN at 500 eV (PAW, Γ point, dipole correction) then relaxed it for up to 12 steps, towards 0.12 eV/Å. Atoms tagged 0 stayed where the potentials put them, and those tagged 2 moved as one body. The undoped stacks' and crystalline oxides' values were calculated beforehand in the DFT code, with the same PAW files. A threshold shift is the vacuum step of a blank, which is the same stack with a layer of HfO₂, less this stack's.", "check_against_measurements": "This method missed its check: for six elements, differences between mean shifts were 0.32 V off, where 0.25 was allowed and predicting no change gives 0.44. That supports a large change's direction, and not its size. The other quantities are unchecked. No measured shift was compared for Mo. Measured with Ti alone, in other stacks: about +0.25 V for 1 nm of its oxide (Maeng et al., Applied Physics Letters 96, 082905, 2010).", "limits": "There is no silicon channel, gate metal or fixed charge, and the layer was put at the interface by hand. The potentials have no explicit long-range electrostatics. PET-MAD's energies favour large dipoles more than r²SCAN's do, so it probably exaggerates differences between layers. The slab's free faces can set its gap. The melt's height is fixed by an assumed volume for each oxide, which the added thickness mostly repeats.", "note": "This is one small glass. Its step scatters from glass to glass by 0.6 to 1.2 V, depending on the layer, so only the mean of many is a prediction. A state's shares are as the DFT code divides it among the atoms, and another division would give other shares.", "zero_of_the_shifts": "The blank only adds HfO₂ to HfO₂, which should shift nothing, yet its vacuum step lies 0.26 ± 0.05 V from that of the stack with no layer, for an unknown cause. So the zero of these shifts is unsure by about that much, and those from the blank were mostly more negative than the measured ones.", "threshold_shift_of_all_cells_V": {"mean": -0.298, "standard_error": 0.073, "cells": 119, "mean_from_the_stack_with_no_layer": -0.015}, "r2SCAN": {"vacuum_step_hafnia_less_silica_eV": -0.776, "slab_gap_eV": 1.879, "highest_filled_state_shares": {"O": 0.95, "Si": 0.0, "Hf": 0.05, "Mo": 0.0, "Ti": 0.0}, "lowest_empty_state_shares": {"O": 0.36, "Si": 0.0, "Hf": 0.03, "Mo": 0.6, "Ti": 0.01}, "threshold_shift_V": -0.85, "largest_force_left_eV_per_angstrom": 0.086, "dopants": {"Mo": {"effective_coordination_number": 4.04, "oxygen_bond_angstrom": 1.788, "share_of_its_oxygens_on_Si": 0.0, "share_of_its_oxygens_on_Hf": 0.7}, "Ti": {"effective_coordination_number": 4.27, "oxygen_bond_angstrom": 1.861, "share_of_its_oxygens_on_Si": 0.0, "share_of_its_oxygens_on_Hf": 0.88}}, "Si_O_Si_bridges": 47, "oxygens_on_one_Si": 2, "O_O_bonds": 0}, "structure_from_the_learned_potentials": {"cell_angstrom": [10.5, 10.5, 31.0], "elements": "O O O Si O Si Si Si O O O O O O Si O Si Si O O O O O O Si O Si O O Si Si Si O Si O O O Si Si O O O O O O O O Si O O O Si O Si O O O O O O Si O Si O Si O Si O Si O Si O O O O O O O Hf O O O O O O Hf Hf Hf O Hf O Hf O O Hf O O O O O O O O O O Hf O O Hf O O O O Hf O Hf Hf O O O O Hf O Hf O O Hf O O O Hf Hf O O Hf Hf Hf Hf O Hf Hf O O Hf O O O O O Mo O O Mo O Mo O O O Ti Mo Mo O O O O O O O O O Mo O O Ti", "tags": "101000111111111001111000110001010101111100111011101011100000001001110000112112112122122211111222121211211222112211112222212112211111212222212221111111111111111111111111111111", "positions_angstrom": [[5.976, 7.909, 11.788], [4.009, 0.845, 6.048], [1.429, 1.704, 12.391], [4.506, 9.771, 6.163], [3.148, 3.468, 6.516], [2.521, 4.906, 7.112], [3.488, 5.028, 10.069], [8.309, 3.066, 9.261], [5.614, 10.392, 12.657], [10.007, 5.647, 11.297], [6.868, 2.249, 12.954], [0.048, 9.126, 12.407], [2.007, 5.045, 10.701], [8.581, 7.289, 12.632], [5.533, 1.479, 12.346], [4.399, 2.02, 8.408], [7.486, 9.611, 6.355], [5.299, 2.674, 9.564], [4.103, 7.59, 17.844], [3.951, 1.664, 12.745], [7.942, 9.779, 11.935], [7.993, 0.663, 6.214], [10.472, 0.589, 6.598], [8.596, 8.468, 5.94], [6.381, 9.462, 11.612], [7.245, 5.935, 10.735], [9.773, 7.464, 6.496], [3.448, 8.718, 5.452], [9.188, 4.302, 8.626], [2.629, 0.654, 12.814], [3.411, 1.947, 7.111], [8.47, 5.87, 11.838], [0.634, 7.739, 5.607], [0.709, 2.808, 13.33], [2.069, 1.305, 7.769], [2.555, 9.734, 11.953], [1.61, 7.008, 12.456], [9.086, 8.659, 11.898], [1.037, 5.574, 11.873], [6.706, 3.258, 8.964], [2.666, 6.396, 6.404], [0.243, 10.16, 8.994], [9.196, 8.354, 10.307], [4.312, 3.685, 10.328], [1.062, 4.401, 13.031], [9.349, 5.873, 6.424], [5.955, 9.802, 10.09], [1.458, 8.525, 11.809], [1.291, 8.156, 10.223], [8.902, 1.745, 8.492], [1.424, 2.763, 14.841], [9.834, 4.478, 7.137], [4.401, 6.131, 10.81], [8.231, 3.028, 12.473], [8.505, 2.908, 10.867], [1.863, 9.152, 7.292], [10.144, 7.732, 8.073], [6.03, 9.548, 5.582], [9.42, 3.087, 6.332], [0.948, 4.583, 7.286], [9.185, 1.55, 6.892], [3.348, 5.159, 8.47], [5.851, 6.798, 10.601], [7.209, 9.273, 7.918], [2.166, 7.961, 6.178], [5.718, 1.7, 10.764], [10.48, 8.602, 9.366], [8.096, 4.626, 12.813], [1.078, 0.036, 7.654], [4.611, 9.432, 7.761], [5.838, 8.989, 8.716], [5.655, 7.423, 9.104], [7.92, 0.974, 19.988], [2.906, 8.195, 21.418], [1.614, 4.402, 25.496], [6.253, 6.444, 14.75], [2.353, 0.172, 14.311], [4.053, 0.893, 25.545], [2.492, 1.172, 15.976], [0.764, 4.543, 21.92], [1.65, 2.655, 23.539], [5.279, 4.56, 21.943], [1.613, 0.902, 25.492], [6.866, 7.896, 25.496], [5.36, 0.821, 21.861], [5.491, 4.396, 24.022], [0.243, 4.398, 24.02], [8.159, 6.145, 25.12], [1.59, 3.414, 19.333], [4.938, 2.671, 21.238], [6.945, 3.534, 20.616], [1.948, 6.386, 21.469], [4.979, 8.734, 15.493], [4.056, 4.395, 25.546], [5.491, 0.894, 24.023], [9.304, 0.898, 25.548], [0.964, 0.848, 19.65], [1.652, 9.646, 23.538], [6.718, 8.616, 17.287], [9.307, 4.397, 25.546], [5.879, 6.264, 19.498], [0.319, 7.82, 21.764], [9.622, 2.65, 23.73], [2.96, 2.511, 21.113], [0.505, 8.94, 19.426], [8.157, 9.644, 25.121], [9.627, 9.65, 23.732], [4.374, 2.644, 23.732], [4.623, 9.465, 21.244], [5.452, 9.427, 19.454], [6.901, 6.147, 23.537], [9.625, 6.147, 23.727], [0.377, 0.873, 21.972], [1.672, 4.676, 15.722], [5.665, 7.779, 21.869], [6.582, 6.057, 21.397], [8.156, 2.647, 25.123], [4.376, 9.644, 23.73], [6.902, 9.641, 23.539], [6.866, 4.399, 25.493], [1.615, 7.895, 25.49], [7.408, 9.812, 18.857], [1.652, 6.143, 23.534], [5.335, 2.431, 17.173], [3.348, 5.638, 20.087], [4.376, 6.144, 23.73], [0.24, 0.9, 24.022], [9.687, 3.258, 19.931], [3.217, 2.71, 17.158], [3.107, 0.025, 20.491], [1.339, 9.755, 21.116], [2.741, 1.714, 19.046], [9.307, 7.895, 25.542], [0.808, 6.236, 19.855], [0.243, 7.896, 24.018], [5.494, 7.894, 24.023], [2.907, 6.144, 25.118], [2.906, 2.646, 25.121], [4.056, 7.894, 25.546], [0.952, 2.706, 21.261], [2.907, 9.643, 25.12], [6.899, 2.645, 23.54], [6.863, 0.895, 25.493], [4.77, 9.71, 17.298], [9.546, 6.123, 18.246], [8.489, 7.377, 15.961], [5.227, 4.553, 12.929], [0.134, 4.181, 16.99], [0.292, 6.002, 15.24], [0.372, 10.148, 17.94], [0.876, 9.101, 16.708], [7.436, 9.308, 14.508], [8.056, 2.692, 19.549], [5.733, 3.403, 15.379], [4.332, 6.015, 18.597], [4.527, 0.894, 16.003], [2.961, 0.012, 17.785], [6.218, 0.635, 17.703], [9.635, 7.21, 20.21], [9.337, 5.873, 16.418], [6.696, 8.162, 15.47], [8.533, 6.067, 21.012], [2.258, 5.45, 17.532], [0.856, 1.276, 17.188], [8.374, 8.456, 19.907], [3.505, 5.211, 14.949], [9.104, 10.236, 17.777], [4.93, 4.741, 17.534], [8.19, 4.725, 15.982], [9.599, 2.563, 13.253], [5.229, 4.908, 14.564], [4.772, 2.325, 19.252], [7.396, 2.988, 17.947], [0.844, 4.868, 18.548]]}, "structure_after_r2SCAN": {"cell_angstrom": [10.5, 10.5, 31.0], "elements": "O O O Si O Si Si Si O O O O O O Si O Si Si O O O O O O Si O Si O O Si Si Si O Si O O O Si Si O O O O O O O O Si O O O Si O Si O O O O O O Si O Si O Si O Si O Si O Si O O O O O O O Hf O O O O O O Hf Hf Hf O Hf O Hf O O Hf O O O O O O O O O O Hf O O Hf O O O O Hf O Hf Hf O O O O Hf O Hf O O Hf O O O Hf Hf O O Hf Hf Hf Hf O Hf Hf O O Hf O O O O O Mo O O Mo O Mo O O O Ti Mo Mo O O O O O O O O O Mo O O Ti", "tags": "101000111111111001111000110001010101111100111011101011100000001001110000112112112122122211111222121211211222112211112222212112211111212222212221111111111111111111111111111111", "positions_angstrom": [[5.914, 7.894, 11.795], [4.009, 0.845, 6.048], [1.285, 1.673, 12.571], [4.506, 9.771, 6.163], [3.148, 3.468, 6.516], [2.521, 4.906, 7.112], [3.441, 5.035, 10.077], [8.298, 3.059, 9.27], [5.523, 10.366, 12.664], [9.922, 5.638, 11.245], [6.69, 2.289, 12.95], [-0.045, 9.077, 12.477], [1.955, 5.033, 10.694], [8.501, 7.254, 12.621], [5.376, 1.452, 12.386], [4.399, 2.02, 8.408], [7.486, 9.611, 6.355], [5.258, 2.667, 9.592], [3.488, 7.767, 18.178], [3.823, 1.589, 12.898], [7.866, 9.746, 12.046], [7.993, 0.663, 6.214], [10.472, 0.589, 6.598], [8.596, 8.468, 5.94], [6.322, 9.446, 11.641], [7.178, 5.918, 10.712], [9.773, 7.464, 6.496], [3.448, 8.718, 5.452], [9.188, 4.302, 8.626], [2.471, 0.626, 13.025], [3.411, 1.947, 7.111], [8.397, 5.846, 11.818], [0.634, 7.739, 5.607], [0.499, 2.81, 13.418], [2.069, 1.305, 7.769], [2.446, 9.691, 12.183], [1.502, 6.943, 12.48], [9.009, 8.634, 11.923], [0.939, 5.521, 11.854], [6.685, 3.217, 9.004], [2.666, 6.396, 6.404], [0.243, 10.16, 8.994], [9.144, 8.407, 10.316], [4.294, 3.711, 10.342], [0.876, 4.331, 12.966], [9.349, 5.873, 6.424], [5.971, 9.792, 10.098], [1.37, 8.485, 11.9], [1.238, 8.191, 10.29], [8.902, 1.745, 8.492], [1.035, 2.791, 14.999], [9.834, 4.478, 7.137], [4.339, 6.153, 10.809], [8.086, 3.02, 12.481], [8.444, 2.886, 10.881], [1.863, 9.152, 7.292], [10.144, 7.732, 8.073], [6.03, 9.548, 5.582], [9.42, 3.087, 6.332], [0.948, 4.583, 7.286], [9.185, 1.55, 6.892], [3.348, 5.159, 8.47], [5.798, 6.796, 10.601], [7.209, 9.273, 7.918], [2.166, 7.961, 6.178], [5.535, 1.654, 10.798], [10.446, 8.613, 9.386], [7.988, 4.62, 12.791], [1.078, 0.036, 7.654], [4.611, 9.432, 7.761], [5.838, 8.989, 8.716], [5.655, 7.423, 9.104], [7.288, 1.168, 20.369], [2.155, 8.443, 21.802], [0.843, 4.664, 25.869], [5.666, 6.543, 15.168], [2.119, 0.225, 14.541], [3.282, 1.155, 25.919], [1.948, 1.216, 16.221], [0.058, 4.797, 22.287], [0.878, 2.917, 23.912], [4.527, 4.799, 22.298], [0.842, 1.164, 25.865], [6.094, 8.158, 25.87], [4.588, 1.067, 22.213], [4.719, 4.658, 24.396], [-0.529, 4.661, 24.393], [7.388, 6.407, 25.493], [0.881, 3.601, 19.688], [4.168, 2.901, 21.57], [6.192, 3.663, 21.0], [1.226, 6.614, 21.841], [4.531, 8.902, 15.847], [3.284, 4.657, 25.92], [4.719, 1.156, 24.397], [8.532, 1.16, 25.921], [0.216, 1.024, 19.999], [0.88, 9.909, 23.911], [6.243, 8.783, 17.652], [8.535, 4.659, 25.919], [5.146, 6.443, 19.886], [-0.443, 8.059, 22.148], [8.851, 2.912, 24.103], [2.215, 2.678, 21.469], [-0.113, 9.111, 19.757], [7.386, 9.907, 25.495], [8.856, 9.912, 24.106], [3.602, 2.907, 24.106], [3.9, 9.705, 21.578], [4.824, 9.612, 19.823], [6.129, 6.409, 23.91], [8.854, 6.409, 24.1], [-0.342, 1.123, 22.335], [1.33, 4.539, 16.226], [4.906, 8.024, 22.24], [5.815, 6.305, 21.792], [7.384, 2.909, 25.496], [3.604, 9.906, 24.103], [6.13, 9.903, 23.912], [6.094, 4.661, 25.866], [0.844, 8.158, 25.863], [6.796, 10.01, 19.238], [0.88, 6.406, 23.907], [4.72, 2.613, 17.569], [2.62, 5.885, 20.47], [3.604, 6.407, 24.103], [-0.532, 1.162, 24.396], [8.965, 3.499, 20.366], [2.493, 2.946, 17.298], [2.377, 0.228, 20.795], [0.615, 9.998, 21.483], [1.957, 1.85, 19.33], [8.536, 8.157, 25.916], [0.047, 6.45, 20.229], [-0.529, 8.158, 24.391], [4.722, 8.156, 24.396], [2.135, 6.406, 25.492], [2.134, 2.908, 25.494], [3.284, 8.156, 25.92], [0.239, 2.953, 21.635], [2.136, 9.905, 25.494], [6.128, 2.907, 23.913], [6.091, 1.158, 25.866], [4.222, 9.848, 17.648], [8.967, 6.056, 18.385], [7.956, 7.305, 16.21], [4.868, 4.62, 13.236], [-0.325, 4.173, 17.333], [-0.085, 5.839, 15.489], [-0.26, 10.273, 18.278], [0.253, 9.276, 17.001], [6.989, 9.324, 14.804], [7.36, 2.891, 19.951], [5.225, 3.534, 15.775], [3.616, 6.191, 18.951], [3.954, 1.082, 16.389], [2.422, 0.156, 18.11], [5.616, 0.818, 18.089], [8.931, 7.397, 20.704], [8.896, 5.792, 16.537], [6.237, 8.262, 15.846], [7.773, 6.243, 21.389], [1.677, 5.641, 17.95], [0.367, 1.398, 17.566], [7.738, 8.672, 20.32], [2.997, 5.246, 15.209], [8.481, 10.426, 18.121], [4.256, 4.885, 17.94], [7.815, 4.623, 15.994], [9.402, 2.515, 13.306], [4.736, 4.988, 14.867], [3.983, 2.513, 19.56], [6.725, 3.198, 18.334], [0.178, 5.078, 18.885]]}, "run_times": ["melt and quench of 2 cells with the learned potential PET-MAD, 64 runs (174 atoms): 2,381 to 6,620 s each on 4 vCPUs (AMD EPYC, Intel Xeon).", "r²SCAN relaxation, 127 runs (174 atoms): 99 to 1,526 s each on 16 vCPUs (AMD EPYC, Intel Xeon).", "HSE06 single point, 4 runs (174 atoms): 614 to 946 s each on 16 vCPUs (AMD EPYC, Intel Xeon)."]}